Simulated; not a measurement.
{"material": "amorphous SiO₂/largely crystalline HfO₂ with an oxide layer of 75% Sc and 25% Mo", "family": "dipole layers between amorphous silica and largely crystalline hafnia", "design": {"dopant": "Sc", "codopant": "Mo", "share": 25}, "added_cations_1e14_per_cm2": {"Mo": 1.81, "Sc": 5.44}, "method": "Learned potentials made this structure. NEP89 quenched the two films, and PET-MAD relaxed them, and then, with every mass set to 25 u, melted the middle of the stack at 5000 K, held it at 3200 K for 4.5 ps, cooled it to 1400 K in 9 ps and then to 100 K, and relaxed it. r²SCAN at 500 eV (PAW, Γ point, dipole correction) then relaxed it for up to 12 steps, towards 0.12 eV/Å. Atoms tagged 0 stayed where the potentials put them, and those tagged 2 moved as one body. The undoped stacks' and crystalline oxides' values were calculated beforehand in the DFT code, with the same PAW files. A threshold shift is the vacuum step of a blank, which is the same stack with a layer of HfO₂, less this stack's.", "check_against_measurements": "This method missed its check: for six elements, differences between mean shifts were 0.32 V off, where 0.25 was allowed and predicting no change gives 0.44. That supports a large change's direction, and not its size. The other quantities are unchecked. No measured shift was compared for Mo. Measured with Sc alone, in other stacks: −0.05 V for a whole film of its oxide, with fixed charge taken out (Adachi et al., ECS Transactions 11(4), 157, 2007).", "limits": "There is no silicon channel, gate metal or fixed charge, and the layer was put at the interface by hand. The potentials have no explicit long-range electrostatics. PET-MAD's energies favour large dipoles more than r²SCAN's do, so it probably exaggerates differences between layers. The slab's free faces can set its gap. The melt's height is fixed by an assumed volume for each oxide, which the added thickness mostly repeats.", "note": "This is one small glass. Its step scatters from glass to glass by 0.6 to 1.2 V, depending on the layer, so only the mean of many is a prediction. A state's shares are as the DFT code divides it among the atoms, and another division would give other shares.", "zero_of_the_shifts": "The blank only adds HfO₂ to HfO₂, which should shift nothing, yet its vacuum step lies 0.26 ± 0.05 V from that of the stack with no layer, for an unknown cause. So the zero of these shifts is unsure by about that much, and those from the blank were mostly more negative than the measured ones. This layer's mean shift is negative from the blank and positive from the stack with no layer, so the calculation doesn't show which way it moves a threshold.", "threshold_shift_of_all_cells_V": {"mean": -0.052, "standard_error": 0.078, "cells": 125, "mean_from_the_stack_with_no_layer": 0.204}, "r2SCAN": {"vacuum_step_hafnia_less_silica_eV": -1.307, "slab_gap_eV": 2.244, "highest_filled_state_shares": {"O": 0.91, "Si": 0.0, "Hf": 0.06, "Sc": 0.02, "Mo": 0.0}, "lowest_empty_state_shares": {"O": 0.35, "Si": 0.01, "Hf": 0.01, "Sc": 0.05, "Mo": 0.58}, "threshold_shift_V": -0.315, "largest_force_left_eV_per_angstrom": 0.335, "dopants": {"Mo": {"effective_coordination_number": 4.03, "oxygen_bond_angstrom": 1.794, "share_of_its_oxygens_on_Si": 0.22, "share_of_its_oxygens_on_Hf": 0.11}, "Sc": {"effective_coordination_number": 4.65, "oxygen_bond_angstrom": 2.053, "share_of_its_oxygens_on_Si": 0.32, "share_of_its_oxygens_on_Hf": 0.56}}, "Si_O_Si_bridges": 43, "oxygens_on_one_Si": 10, "O_O_bonds": 0}, "structure_from_the_learned_potentials": {"cell_angstrom": [10.5, 10.5, 29.0], "elements": "O Si O Si O O O Si Si Si Si O O O O O O O Si O O O O O O O O Si Si O O O Si Si Si Si O O O O O Si O Si Si O O Si O O O Si Si Si O O Si O O O O O O O O O O Si Si O O Si O O O O Hf O Hf O Hf O O O O O O O Hf O O O O Hf O Hf Hf Hf Hf Hf O O O O O O O O Hf Hf O O O O O O O O Hf Hf O O Hf O Hf O O Hf O Hf O Hf O O Hf O Hf O Hf Hf O Hf O O O Sc O Mo O Sc O O O Mo O Sc Sc O O O Sc O O O O O Sc", "tags": "11100011011101111000110011011101001011001111000111100000000100000100000112211211111112122112122122112222121111211122211212222222211211212212112211111111111111111111111", "positions_angstrom": [[10.197, 3.337, 10.988], [3.419, 2.422, 11.835], [6.621, 2.359, 9.931], [8.991, 2.382, 6.289], [5.299, 9.043, 7.189], [9.316, 6.219, 5.203], [2.307, 1.46, 12.571], [8.56, 3.752, 15.21], [4.609, 7.704, 7.771], [2.308, 5.344, 12.441], [6.339, 2.582, 11.537], [2.067, 10.379, 10.387], [9.418, 9.768, 7.551], [8.021, 7.406, 13.274], [7.055, 5.324, 9.537], [7.317, 6.438, 16.112], [4.359, 5.04, 9.596], [3.86, 3.095, 8.077], [1.38, 1.75, 6.648], [6.755, 5.609, 5.196], [3.152, 3.975, 12.113], [4.32, 7.769, 9.388], [10.026, 8.776, 5.202], [5.055, 3.831, 5.937], [6.037, 4.181, 11.616], [8.744, 0.799, 9.819], [8.08, 2.36, 7.643], [4.292, 7.507, 11.004], [0.385, 4.652, 10.355], [0.914, 5.513, 11.626], [10.437, 7.407, 7.401], [2.632, 7.9, 14.806], [5.292, 5.45, 5.869], [2.692, 6.386, 6.22], [2.708, 0.951, 9.339], [8.342, 5.941, 8.829], [5.654, 6.653, 11.253], [9.74, 5.539, 9.572], [0.071, 2.704, 6.562], [8.96, 0.892, 5.585], [1.748, 4.349, 9.477], [1.63, 0.114, 11.93], [3.162, 6.642, 11.856], [9.394, 10.153, 10.744], [9.948, 10.167, 6.053], [8.339, 5.241, 7.388], [8.464, 3.611, 5.37], [7.558, 1.495, 8.935], [8.401, 9.628, 11.912], [0.007, 0.482, 11.67], [4.948, 1.95, 12.126], [4.161, 2.634, 6.555], [5.199, 0.071, 7.703], [8.218, 5.172, 5.769], [0.951, 0.298, 6.05], [2.693, 2.35, 5.883], [10.4, 7.28, 5.77], [2.547, 5.174, 7.313], [3.906, 0.121, 8.682], [10.062, 8.953, 9.871], [8.208, 7.57, 8.67], [5.4, 6.366, 7.236], [3.919, 6.022, 5.186], [6.625, 0.3, 8.411], [1.715, 1.569, 8.212], [3.193, 2.17, 10.264], [4.995, 1.237, 6.577], [9.597, 8.398, 8.401], [3.162, 4.442, 8.641], [3.12, 7.67, 7.114], [1.366, 6.71, 5.369], [5.752, 5.25, 10.449], [5.864, 4.371, 18.066], [1.87, 9.753, 23.81], [1.871, 6.255, 23.814], [0.936, 6.483, 16.429], [4.32, 4.642, 19.522], [1.869, 2.753, 23.81], [6.723, 9.77, 18.59], [2.85, 6.046, 20.092], [4.214, 1.215, 19.693], [4.104, 6.249, 18.089], [3.082, 2.984, 19.597], [5.622, 6.258, 20.15], [7.458, 4.336, 14.211], [4.276, 4.505, 21.8], [9.823, 10.324, 14.203], [9.525, 4.511, 21.799], [3.021, 8.004, 23.386], [5.184, 9.791, 20.119], [0.122, 9.758, 20.028], [9.529, 8.003, 21.801], [2.546, 0.723, 18.667], [3.018, 1.004, 23.383], [6.796, 1.006, 21.997], [1.899, 6.221, 18.261], [0.435, 9.753, 22.28], [5.686, 6.255, 22.285], [4.214, 7.756, 19.621], [9.262, 8.011, 19.665], [9.522, 1.01, 21.798], [1.55, 4.505, 21.996], [9.562, 9.757, 23.748], [9.56, 2.758, 23.75], [8.232, 2.903, 19.537], [9.563, 6.255, 23.756], [7.996, 0.783, 18.058], [1.083, 2.593, 16.288], [1.233, 9.762, 18.241], [9.487, 4.57, 19.722], [6.8, 4.506, 21.994], [7.108, 9.706, 14.577], [0.219, 2.689, 20.128], [5.491, 1.029, 18.131], [4.272, 1.005, 21.8], [7.122, 6.255, 23.813], [4.312, 9.756, 23.758], [0.006, 6.342, 20.22], [6.825, 2.614, 18.131], [8.267, 1.006, 23.382], [0.029, 1.113, 18.083], [4.312, 6.252, 23.753], [8.272, 8.004, 23.384], [1.555, 8.004, 21.994], [3.018, 4.503, 23.384], [7.119, 2.757, 23.811], [6.802, 8.004, 21.996], [5.682, 2.756, 22.284], [7.121, 9.754, 23.811], [9.259, 1.031, 19.67], [0.999, 10.083, 16.27], [5.683, 9.754, 22.285], [8.054, 9.748, 20.113], [0.034, 7.944, 18.123], [0.433, 2.755, 22.281], [0.366, 4.562, 18.346], [8.27, 4.506, 23.384], [1.547, 1.004, 21.993], [1.486, 2.777, 18.342], [0.435, 6.256, 22.284], [5.538, 2.761, 20.12], [9.323, 6.796, 16.715], [4.277, 8.01, 21.803], [4.309, 2.754, 23.752], [1.981, 5.228, 13.998], [6.794, 6.172, 14.222], [4.349, 10.021, 14.462], [3.901, 8.577, 13.742], [2.549, 8.313, 18.628], [10.232, 1.236, 15.98], [9.569, 2.668, 14.445], [8.41, 5.96, 18.692], [4.293, 8.882, 11.851], [8.436, 9.102, 13.755], [5.49, 8.256, 18.113], [6.364, 6.409, 17.89], [9.512, 2.267, 12.444], [9.512, 8.061, 15.153], [7.975, 2.934, 16.487], [9.583, 4.927, 15.752], [1.241, 4.621, 15.696], [2.543, 4.41, 17.436], [1.781, 9.398, 12.959], [5.138, 7.338, 14.086], [8.034, 8.275, 17.987], [7.622, 2.061, 12.318], [0.88, 8.826, 14.78]]}, "structure_after_r2SCAN": {"cell_angstrom": [10.5, 10.5, 29.0], "elements": "O Si O Si O O O Si Si Si Si O O O O O O O Si O O O O O O O O Si Si O O O Si Si Si Si O O O O O Si O Si Si O O Si O O O Si Si Si O O Si O O O O O O O O O O Si Si O O Si O O O O Hf O Hf O Hf O O O O O O O Hf O O O O Hf O Hf Hf Hf Hf Hf O O O O O O O O Hf Hf O O O O O O O O Hf Hf O O Hf O Hf O O Hf O Hf O Hf O O Hf O Hf O Hf Hf O Hf O O O Sc O Mo O Sc O O O Mo O Sc Sc O O O Sc O O O O O Sc", "tags": "11100011011101111000110011011101001011001111000111100000000100000100000112211211111112122112122122112222121111211122211212222222211211212212112211111111111111111111111", "positions_angstrom": [[10.198, 3.274, 10.941], [3.38, 2.5, 11.834], [6.63, 2.347, 9.95], [8.991, 2.382, 6.289], [5.299, 9.043, 7.189], [9.316, 6.219, 5.203], [2.278, 1.519, 12.561], [8.678, 4.346, 14.862], [4.609, 7.704, 7.771], [2.31, 5.487, 12.334], [6.299, 2.63, 11.537], [2.148, 10.381, 10.389], [9.418, 9.768, 7.551], [8.223, 7.895, 13.141], [7.039, 5.387, 9.557], [7.393, 6.911, 15.76], [4.358, 5.082, 9.56], [3.86, 3.095, 8.077], [1.38, 1.75, 6.648], [6.755, 5.609, 5.196], [3.082, 4.04, 12.179], [4.415, 7.809, 9.371], [10.026, 8.776, 5.202], [5.055, 3.831, 5.937], [5.946, 4.21, 11.575], [8.84, 0.884, 9.69], [8.08, 2.36, 7.643], [4.291, 7.586, 10.974], [0.361, 4.607, 10.348], [0.855, 5.466, 11.639], [10.437, 7.407, 7.401], [3.051, 8.622, 15.134], [5.292, 5.45, 5.869], [2.692, 6.386, 6.22], [2.727, 0.982, 9.339], [8.342, 5.941, 8.829], [5.629, 6.691, 11.324], [9.731, 5.522, 9.568], [0.071, 2.704, 6.562], [8.96, 0.892, 5.585], [1.749, 4.366, 9.483], [1.66, 0.155, 11.901], [3.08, 6.681, 11.537], [9.417, 10.246, 10.66], [9.948, 10.167, 6.053], [8.339, 5.241, 7.388], [8.464, 3.611, 5.37], [7.554, 1.508, 8.924], [8.32, 10.02, 11.822], [0.081, 0.489, 11.561], [4.899, 2.006, 12.104], [4.161, 2.634, 6.555], [5.199, 0.071, 7.703], [8.218, 5.172, 5.769], [0.951, 0.298, 6.05], [2.693, 2.35, 5.883], [10.4, 7.28, 5.77], [2.547, 5.174, 7.313], [3.906, 0.121, 8.682], [10.037, 8.96, 9.877], [8.208, 7.57, 8.67], [5.4, 6.366, 7.236], [3.919, 6.022, 5.186], [6.625, 0.3, 8.411], [1.715, 1.569, 8.212], [3.156, 2.23, 10.261], [4.995, 1.237, 6.577], [9.597, 8.398, 8.401], [3.162, 4.442, 8.641], [3.12, 7.67, 7.114], [1.366, 6.71, 5.369], [5.722, 5.305, 10.442], [5.798, 5.029, 17.661], [1.912, 10.419, 23.403], [1.913, 6.921, 23.408], [1.024, 7.16, 16.133], [4.25, 5.309, 19.078], [1.91, 3.418, 23.404], [6.718, 10.442, 18.134], [2.914, 6.763, 19.779], [4.267, 1.866, 19.306], [4.145, 6.966, 17.719], [3.098, 3.576, 19.366], [5.651, 6.936, 19.74], [7.659, 4.85, 13.752], [4.317, 5.171, 21.394], [9.71, 11.047, 13.974], [9.567, 5.177, 21.393], [3.063, 8.67, 22.979], [5.246, 10.452, 19.71], [0.109, 10.432, 19.655], [9.57, 8.669, 21.394], [2.558, 1.396, 18.31], [3.059, 1.669, 22.976], [6.838, 1.672, 21.59], [1.701, 6.972, 18.176], [0.477, 10.419, 21.874], [5.728, 6.921, 21.878], [4.268, 8.435, 19.218], [9.208, 8.684, 19.275], [9.564, 1.676, 21.391], [1.592, 5.171, 21.589], [9.603, 10.423, 23.342], [9.601, 3.424, 23.344], [8.239, 3.567, 19.15], [9.605, 6.921, 23.35], [7.979, 1.479, 17.674], [1.331, 3.215, 16.028], [1.258, 10.43, 17.925], [9.464, 5.189, 19.319], [6.842, 5.172, 21.588], [7.14, 10.074, 14.586], [0.231, 3.368, 19.73], [5.465, 1.705, 17.689], [4.313, 1.67, 21.394], [7.164, 6.92, 23.407], [4.354, 10.422, 23.352], [0.157, 6.96, 19.77], [6.799, 3.292, 17.736], [8.309, 1.671, 22.976], [0.034, 1.734, 17.694], [4.354, 6.918, 23.347], [8.313, 8.67, 22.978], [1.597, 8.67, 21.588], [3.06, 5.168, 22.978], [7.161, 3.423, 23.405], [6.844, 8.669, 21.59], [5.724, 3.422, 21.878], [7.163, 10.42, 23.404], [9.235, 1.678, 19.268], [1.097, 10.588, 15.937], [5.725, 10.42, 21.879], [8.059, 10.418, 19.687], [0.023, 8.572, 17.785], [0.474, 3.421, 21.875], [0.216, 5.198, 17.816], [8.311, 5.171, 22.977], [1.588, 1.67, 21.587], [1.54, 3.388, 18.087], [0.476, 6.922, 21.878], [5.585, 3.398, 19.704], [9.283, 7.276, 16.44], [4.319, 8.676, 21.397], [4.351, 3.42, 23.346], [2.173, 5.768, 13.892], [6.899, 6.63, 13.784], [4.626, 10.594, 14.09], [4.051, 9.066, 13.718], [2.491, 8.971, 18.425], [10.498, 1.791, 15.612], [9.689, 3.187, 14.248], [8.409, 6.66, 18.417], [4.262, 8.975, 11.774], [8.488, 9.612, 13.707], [5.452, 8.978, 17.638], [6.247, 7.067, 17.445], [9.466, 2.245, 12.446], [9.596, 8.7, 15.051], [7.956, 3.741, 16.172], [9.718, 5.543, 15.329], [1.326, 5.23, 15.558], [2.565, 5.123, 17.481], [1.876, 9.466, 12.971], [5.297, 7.836, 13.998], [8.008, 8.914, 17.604], [7.556, 2.203, 12.398], [1.132, 8.924, 14.855]]}, "run_times": ["melt and quench of 2 cells with the learned potential PET-MAD, 64 runs (167 atoms): 2,486 to 5,265 s each on 4 vCPUs (AMD EPYC, Intel Xeon).", "r²SCAN relaxation, 127 runs (167 atoms): 100 to 968 s each on 16 vCPUs (AMD EPYC, Intel Xeon).", "HSE06 single point, 4 runs (167 atoms): 435 to 449 s each on 16 vCPUs (AMD EPYC)."]}